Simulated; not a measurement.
{"film": "amorphous In–Ga–Zn oxide (In:Ga:Zn = 1:3:6)", "defect": "an oxygen vacancy", "method": "Plane-wave PAW DFT in VASP 6.6.1, with the potentials In_d, Ga_d_GW, Zn, O and H, at 450 eV, in a periodic amorphous cell of about 72 metal atoms, made self-consistent at the one k-point (¼, ¼, ¼). Each run begins with a rough one in PBEsol, which in a charged cell gives a BRMIX warning, as it starts from neutral atoms. Every run is a single point at a structure that r²SCAN relaxed in our DFT code, in a cell that a learned potential had quenched. A defect's structure is a minimum from a search about one site. It needn't be the lowest there, nor its charge the stable one. The cell has one defect for about 100 O, and a uniform background cancels any charge. Its O are matched to the perfect film's by the least movement, which also names any vacant site, and a distance from the defect is from the nearest of that site and its H. r²SCAN and LAK are meta-GGAs, and HSE06 is a screened hybrid. A shift is a core electron's binding energy, as XPS sees it, less its element's mean in the perfect cell. An initial-state shift has no hole, and is that of the depth of r²SCAN's 1s level, for the metals too. A shift with the hole comes from the cost in total energy of taking an electron from one atom's O 1s, In 3d, Ga 2p or Zn 2p shell and out of the cell, while the valence electrons relax, without spin, and the atoms and the other core electrons are held. That cost less the 1s level's depth is set against its mean over eight O, or two atoms of that metal, drawn at random from the perfect cell, and the difference is added to the initial-state shift. A defect's cell is aligned with the perfect one on the levels of the half of the atoms that lie furthest from the defect. The atoms described are any hydroxyl's O, the nearest metal to any H on metal and, where electrons are trapped, the nearby metal or pair of metals whose spheres gain most s electrons in r²SCAN. Beside an H, those must also match the metals that hold the electrons in our DFT code. If that leaves no O or no metal, the most changed one is added, which is that within 4 Å whose 1s level the defect moves most, up or down. In, Ga and Zn count as bonded to O within 2.65, 2.35 and 2.5 Å, and to H within 2.45, 2.2 and 2.25, and H to O within 1.3.", "film's_making": "The film is modelled by 8 cubic, periodic and stoichiometric cells of 154 atoms, with no surface and no hydrogen of their own. A learned potential cooled each from a melt, at 10 K/ps from 1,900 to 700 K, at no pressure. r²SCAN relaxed the cells to zero pressure, though a cube keeps a shear stress of about 1 GPa, and aged them: it put a vacancy (neutral, and +2) or a proton at each O, or a hydride beside each metal atom, relaxed, undid that and relaxed again, and kept any form that was over 0.04 eV lower with no O–O or metal–metal bond. A wider search can still find lower ones. A sputtered or ALD film isn't made so, and its structure may differ.", "known_errors": "An initial-state shift can have the wrong sign beside a defect: in our first 450 or so defects, r²SCAN's hole added 0.4 to 1.0 eV at a hydroxyl, and took 0.3 to 1.0 eV from a metal with trapped electrons, 0.2 ± 0.1 from a hydride's metal and 0.1 ± 0.2 from an O beside a vacancy. Beside a charged defect that was alone, with no free carriers, the shifts would be roughly 0.2 eV higher for each positive charge and lower for each negative one, which can be 100% of them, and that isn't added. The few drawn atoms leave the zero of the shifts with a hole unsure by about 0.04 eV, or 8% of a shift of 0.5 eV. In five defects' cells, a cutoff of 600 eV or four k-points moved r²SCAN's shifts by at most 0.01 eV, or 2% of their mean size. Between gases, such shifts were within about 5% of those of PySCF with all electrons, though each metal had only two or three gases. No larger cell was tried, and no second code has repeated a film.", "lab_check": "Against hydroxyls' measured O 1s shifts in eight crystalline hydroxides and oxyhydroxides, r²SCAN's were 14% (0.16 eV) off on average, mostly too small, which passes our bar of 25%. LAK's and HSE06's were 12% off. In amorphous InGaZnO₄, ZnGa₂O₄ and ZnAl₂O₄, seven separations of O 1s from a metal's line, less the same in that metal's own oxide, were 92% (0.23 eV) off in r²SCAN, which misses that bar, though the sources themselves scatter by 0.1 to 0.3 eV. The shifts of metal–metal bonds in GaSe and InSe had the right sign and were 33% too small, but are too few for a test. No shift at a vacancy or a hydride was checked.", "series": "XPS shifts: oxygen vacancies in amorphous In–Ga–Zn oxide (In:Ga:Zn = 1:3:6)", "cell": {"name": "cell 4, site 70", "atoms_with_no_defect": "In7 Ga21 Zn42 O84", "side_Å": 12.47, "film's_density_g/cm³": 5.44}, "charge": "0", "metals_about_the_vacant_site_in_the_perfect_film": "GaZn2", "atoms_within_4_Å_of_the_defect_or_described_below,_by_their_numbers_in_this_cell,_xyz_in_Å": "the vacant site: 0.00 0.00 0.00; Ga 22: -0.70 -0.55 1.24; Zn 61: 1.25 0.65 0.79; O 78: -1.70 -1.78 0.10; Zn 68: -0.47 -2.19 -1.25; O 152: 1.19 1.05 -2.30; O 148: -2.00 0.76 1.82; Ga 15: 2.23 -0.37 -1.85; O 139: 1.35 -1.99 -1.79; O 150: 3.00 0.19 -0.17; O 87: 1.45 2.69 0.26; O 141: -0.90 -1.79 2.58; O 140: -1.21 -1.21 -2.88; O 108: 1.90 1.26 2.60; Zn 66: -3.32 -1.31 -0.92; Zn 39: -3.27 1.76 0.77; Zn 53: 2.07 2.71 -1.70; O 110: 2.61 -2.00 1.94; Zn 31: -1.47 2.40 2.78", "about_this_form": ["The film doesn't go back once this defect is undone, so its changes include a lasting rearrangement."], "atoms": [{"line": "O 1s of atom 108", "is": "the most changed O within 4 Å", "neighbours_(and_how_many_O_each_metal_has)": "Ga at 1.85 Å (4 O), Ga at 1.85 Å (4 O), Zn at 2.02 Å (3 O)", "from_the_defect_Å": 3.46, "in_the_perfect_film": "Ga at 1.89 Å (4 O), Ga at 1.90 Å (4 O), Ga at 1.91 Å (4 O)", "moved_from_there_Å": 0.72, "initial-state_shift_in_r²SCAN_eV": -0.3, "of_which_the_change_from_the_perfect_film_eV": -0.9, "shift_with_the_hole_eV": {"r²SCAN": -0.21, "LAK": -0.2, "HSE06": -0.21}}, {"line": "Ga 2p of atom 22", "is": "a metal with a share of the trapped electrons", "neighbours": "O at 1.84, 1.93 and 1.95 Å; nearest metal Zn at 2.34 Å", "from_the_defect_Å": 1.53, "in_the_perfect_film": "O at 1.79, 1.82, 1.90 and 1.91 Å; nearest metal Zn at 3.13 Å", "moved_from_there_Å": 0.95, "s_electrons_gained_in_r²SCAN": 0.13, "initial-state_shift_in_r²SCAN_eV": -0.54, "of_which_the_change_from_the_perfect_film_eV": -0.38, "shift_with_the_hole_eV": {"r²SCAN": -0.91, "LAK": -0.97, "HSE06": -0.98}}, {"line": "Zn 2p of atom 61", "is": "a metal with a share of the trapped electrons", "neighbours": "O at 2.02, 2.05 and 2.12 Å; nearest metal Ga at 2.34 Å", "from_the_defect_Å": 1.62, "in_the_perfect_film": "O at 1.87, 1.94, 2.05 and 2.11 Å; nearest metal Zn at 2.81 Å", "moved_from_there_Å": 2.37, "s_electrons_gained_in_r²SCAN": 0.09, "initial-state_shift_in_r²SCAN_eV": 0.53, "of_which_the_change_from_the_perfect_film_eV": -0.06, "shift_with_the_hole_eV": {"r²SCAN": 0.06, "LAK": 0.02, "HSE06": 0.0}}], "other_atoms_within_4_Å": {"columns": "the atom (and its neighbours), its distance from the defect in Å, its initial-state shift in r²SCAN, and the change in that from the perfect film, in eV", "rows": ["O 78 (GaZn3) 2.46 -0.09 -0.15", "Zn 68 (4 O) 2.56 0.43 0.44", "O 152 (Ga2Zn, was Ga2Zn2) 2.80 -0.11 -0.66", "O 148 (GaZn3) 2.81 0.06 -0.18", "Ga 15 (4 O) 2.92 0.10 -0.04", "O 139 (InGaZn2) 3.00 0.60 0.14", "O 150 (Ga2Zn2, was Ga2Zn) 3.01 0.85 0.69", "O 87 (GaZn3) 3.07 0.22 -0.07", "O 141 (GaZn2) 3.27 -1.10 -0.49", "O 140 (Zn4) 3.35 -0.11 -0.10", "Zn 66 (4 O) 3.69 0.10 -0.40", "Zn 39 (4 O) 3.79 0.40 -0.18", "Zn 53 (4 O) 3.81 -0.09 -0.47", "O 110 (GaZn2) 3.82 -0.03 0.13", "Zn 31 (4 O) 3.96 -0.07 -0.04"]}, "initial-state_shifts_in_r²SCAN_of_the_cell's_83_O": {"mean_change_from_the_perfect_film_of_the_10_within_4_Å_eV": -0.16, "greatest_eV": {"here": 0.89, "at_the_same_sites_in_the_perfect_film": 0.88}, "number_over_+0.8_eV": {"here": 3, "at_the_same_sites_in_the_perfect_film": 1}}, "mean_seconds_for_one_hole_on_16_vCPUs,_with_the_last_two_starting_from_r²SCAN's_orbitals": {"the start in PBEsol": 269, "r²SCAN": 334, "LAK": 431, "HSE06": 2716}, "run_times": ["r²SCAN ground state, with core levels and field gradients, in VASP, 2 runs (153 to 154 atoms): 477 to 484 s each on 16 vCPUs (AMD EPYC, Intel Xeon).", "single points with a core hole in r²SCAN, then LAK, then HSE06, in VASP, 3 runs (153 atoms): 3,224 to 4,200 s each on 16 vCPUs (AMD EPYC).", "LAK ground state, with core levels and field gradients, in VASP (153 atoms): 783 s on 16 vCPUs (AMD EPYC).", "HSE06 ground state, with core levels and field gradients, in VASP (153 atoms): 1,861 s on 16 vCPUs (AMD EPYC)."]}